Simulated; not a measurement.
{"formula": "C13H7Cl2N2O2", "space_group": "P-1", "property": "band gap", "method": {"name": "HSE06, without phonons or spin–orbit coupling", "program": "dft"}, "notes": ["Coordinates of k are in the reciprocal axes of the conventional cell.", "The remaining notes are on the crystal's structure and ground state.", "r²SCAN+rVV10 can choose the wrong magnetic order, or give one to a crystal that really has none."], "values": {"band_gap_eV": 2.1, "gap_type": "indirect", "valence_top_at": "zone-boundary point k = (0.5, 0, 0)", "conduction_bottom_at": "zone-boundary point k = (0, 0.5, 0)", "least_direct_gap_eV": 2.16, "least_direct_gap_at": "zone-boundary point k = (0, 0.5, 0)", "sizes_of_the_largest_moments_within_atomic_spheres_μB": {"O": 0.2}}, "structure": {"cell": {"a": 7.452, "b": 7.993, "c": 11.232, "alpha": 87.16, "beta": 70.93, "gamma": 69.36}, "sites": [["C", "2i", 0.0131, 0.2332, 0.4287], ["C", "2i", 0.0973, 0.9605, 0.3087], ["C", "2i", 0.0964, 0.9831, 0.7033], ["C", "2i", 0.1522, 0.0663, 0.374], ["C", "2i", 0.1489, 0.0885, 0.7788], ["C", "2i", 0.1817, 0.7071, 0.5786], ["C", "2i", 0.2029, 0.3138, 0.8573], ["C", "2i", 0.2227, 0.4732, 0.8806], ["C", "2i", 0.2339, 0.173, 0.9351], ["C", "2i", 0.2345, 0.8157, 0.6429], ["C", "2i", 0.2754, 0.4853, 0.9871], ["C", "2i", 0.286, 0.1835, 0.041], ["C", "2i", 0.3062, 0.3438, 0.0656], ["H", "2i", 0.0547, 0.315, 0.4813], ["H", "2i", 0.1955, 0.5832, 0.8209], ["H", "2i", 0.303, 0.0172, 0.3814], ["H", "2i", 0.2914, 0.6082, 0.0096], ["H", "2i", 0.2915, 0.578, 0.5348], ["H", "2i", 0.31, 0.0723, 0.1001], ["H", "2i", 0.3473, 0.3591, 0.1474], ["O", "2i", 0.1161, 0.3506, 0.6702], ["O", "2i", 0.2137, 0.884, 0.9304], ["N", "2i", 0.1512, 0.258, 0.7601], ["N", "2i", 0.2, 0.0338, 0.8845], ["Cl", "2i", 0.2781, 0.7575, 0.2369], ["Cl", "2i", 0.4819, 0.743, 0.6449]], "relaxed_in": "r²SCAN+rVV10", "starting_structure": "a measured one from the Crystallography Open Database"}, "ground_state": {"method": "r²SCAN+rVV10", "program": "dft", "energy_above_hull_meV_per_atom": 460, "band_gap_eV": 1.09, "magnetic_order": "antiferromagnetic"}, "notes_on_the_results": {"notes": ["The remaining notes are on the crystal's structure and ground state.", "Its volume ends 7% smaller than in the measured structure from which it began. The calculation leaves out thermal and zero-point expansion."]}, "run_times": {"this_property": ["HSE06 single point with band energies (52 atoms, 18 k-points, bands at 6 k-points, spin-polarised): 91 s on 32 vCPUs (Intel Xeon)."]}}